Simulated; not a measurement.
{"formula": "Sc2Ga3Al3", "space_group": "Pmmm", "property": "optical response and colour of a metal", "method": {"name": "r²SCAN", "program": "dft", "known_error": "In our tests on 21 metals, its reflectance near 633 nm missed the measured one by 4 percentage points in the median, but by 19 to 28 in copper, TiN and AuAl₂, and in an earlier test by 38 in VN."}, "notes": ["The spectrum is that of independent particles, without local fields or spin–orbit coupling. The free electrons' damping isn't calculated, but taken as 0.1 eV. The transitions between bands are smeared by 0.1 eV, and their lifetimes, which would smooth peaks and dips, are left out.", "A reflectance is a flat surface's at normal incidence, and the colour is that of its mirror reflection in daylight. They and ε are means over polarisations. The film is free-standing and has that mean ε, and the sunlight is AM1.5G. The sphere is far smaller than the wavelength, and a value for a range is a mean over photon energy.", "The lowest plasmon is taken as the first energy at which ε₁ rises through zero with an ε₂ under 2, or under 5 if that zero is sharp. The strongest peak of energy loss can lie far higher. Over 8 eV ε₁ often grazes zero, so the plasmon can be many eV wide, and another zero could have counted. Its energy hasn't been tested against measurement."], "values": {"unscreened_plasma_energy_of_free_electrons_eV": 5.89, "least_unscreened_plasma_energy_over_polarisations_eV": 5.71, "polarisation_of_plasmon_and_onset": "none, as they are those of the mean ε", "lowest_plasmon_eV": 15.09, "interband_onset_eV": null, "reflectance_percent": {"450 nm": 68, "550 nm": 66, "633 nm": 61, "650 nm": 60}, "permittivity_at_633_nm": {"ε1": 11, "ε2": 39}, "interband_ε2": {"0.5 eV": 19, "0.75 eV": 12, "1 eV": 15, "1.25 eV": 16, "1.5 eV": 23, "2 eV": 40, "3 eV": 17, "5 eV": 12}, "colour_CIELAB": {"L*": 85, "a*": -3, "b*": -2, "C*": 3}, "sunlight_absorbed_by_an_opaque_piece_percent": 38, "daylight_through_a_10_nm_film_percent": 9, "width_of_hyperbolic_range_eV": 0.0, "absorption_of_a_small_sphere_in_water_um2_per_um3": {"400 to 700 nm": 8.8, "700 to 1350 nm": 4.9}, "mean_interband_ε2_from_800_to_2500_nm": 16}, "structure": {"cell": {"a": 4.045, "b": 4.075, "c": 8.154}, "sites": [["Sc", "2q", 0, 0, 0.2472], ["Ga", "1b", 0.5, 0, 0], ["Ga", "2t", 0.5, 0.5, 0.2557], ["Al", "1d", 0.5, 0, 0.5], ["Al", "1e", 0, 0.5, 0], ["Al", "1g", 0, 0.5, 0.5]], "relaxed_in": "r²SCAN", "starting_structure": "a calculated one from the Alexandria database"}, "ground_state": {"method": "r²SCAN", "program": "dft", "energy_above_hull_meV_per_atom": 0, "magnetic_order": "none"}, "notes_on_the_results": {"notes": ["The free electrons' plasma energy is 5.89 eV (6.0 along a, 5.7 along b and 6.0 along c). The mean ε₁ first rises through zero at 1.13 eV, but with an ε₂ of 17 that is too damped to count as a plasmon. The lowest zero that is sharp, or has little loss, is the plasmon at 15.09 eV.", "Up to 8 eV, the mean ε₂ of the transitions between bands has local peaks of 43 at 2.1 eV and 13 at 4.6 eV. It is already over 1 at 0.3 eV, the lowest energy that is looked at, so no onset is given. A clear window, in which it stays under 1 just above the plasmon, is looked for only where the plasmon lies under 5 eV.", "Between 0.5 and 5 eV, a small sphere of it in water absorbs with its most prominent peak at 1.12 eV, where its cross-section for each volume is 6.8 μm² per μm³ and ε is −1.4 + 15i for the polarisation that absorbs most. By 5 eV that cross-section has risen further, to 42. The sphere's plasmon needs ε₁ near −3.5 and a small ε₂."]}, "run_times": {"this_property": ["r²SCAN single point with independent-particle optics (8 atoms, 448 k-points, 224-point k-mesh for the optics, 88 bands, k·p interpolation between the k-points): 71 s on 4 vCPUs (AMD EPYC)."]}}